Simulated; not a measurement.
{"material": "amorphous Ta₅₄Zr₄₆ oxide", "family": "optical oxide films and glasses", "design": {"base": "Ta", "second": "Zr", "second_percent": 46, "third": null, "third_percent": 0, "fourth": null, "fourth_percent": 0}, "nominal_atomic_percent": {"O": 69.42, "Ta": 16.51, "Zr": 14.07}, "method": "One cell of this glass, which learned potentials quenched from the melt and DFT then relaxed. One cell's values scatter about the glass's. Springs kept the hot anions from pairing. So fast a quench leaves more disorder than a real glass has, and the composition may really crystallise or unmix. VASP then calculated the cells in r²SCAN+rVV10 at one k-point, without spin. A learned potential proposes how the ions follow a strain or a field, and directions in which it slides are pinned. That can leave one cell's modulus a fifth too high. The moduli are Voigt's averages, an upper bound. Neighbours are counted within 1.32 times the cation's usual distance to its three nearest anions, and their means are over the cations. The mean bond length averages each kind of bond's median. The formation energy is from the elements' crystals and molecules, with no correction. The electrons' responses are plain r²SCAN's. The spectrum is of independent electrons on a finer mesh, with the empty bands raised by HSE06's shift. Tauc's line is fitted where α is 30,000 to 200,000 per cm, and no gap is given where it ends well below the cells' lowest transitions. The index is at 633 nm, from ε∞ in a finite field, with that spectrum's dispersion.", "check_against_measurements": {"summary": "Against measurements on dense films and bulk glasses of oxides and oxynitrides, this method's mean error, and its root-mean-square error in a change, were: density 1% low and 5% (45 cases); Young's modulus 18% low and 21% (29 cases); index 1% high and 3% (34 cases); dielectric constant κ 3% low and 37% (76 cases); Tauc gap 13% low and 23% (31 cases, and 1 with no value). Over amorphous materials of all sorts, they were 1% high and 2% for 50 bond lengths, and 1% high and 13% for 53 coordination numbers. No formation energy or thermal conductivity was compared.", "properties": {"density": {"bar": "met", "least_change_taken_as_resolved": "12%"}, "Young's modulus": {"bar": "missed, with an error in a change of 21% (23% among films), against a bar of 11% and 64% for predicting no change", "least_change_taken_as_resolved": "26%"}, "refractive index": {"bar": "missed, with an error in a change of 4.1% among films, against a bar of 3.5% and 19% for predicting no change", "least_change_taken_as_resolved": "7%"}, "dielectric constant κ": {"bar": "missed, with an error in a change of 37% (45% among films), against a bar of 15% and 90% for predicting no change", "least_change_taken_as_resolved": "57%"}, "Tauc gap": {"bar": "missed, with an error in a change of 23%, against a bar of 9% and 39% for predicting no change", "least_change_taken_as_resolved": "26%"}, "mean bond length": {"bar": "missed, with an error in a change of 2.7% among films, against a bar of 2% and 22% for predicting no change", "least_change_taken_as_resolved": "4%"}, "mean coordination number": {"bar": "missed, with an error in a change of 13% (15% among films), against a bar of 10% and 69% for predicting no change", "least_change_taken_as_resolved": "17%"}}}, "known_limit": "In the comparison with measurements, five of nine films with much La or Zr had a calculated κ of 1.6 to 1.8 times the measured one, though two of LaLuO₃ had a third too little. So a rise in κ that comes from adding either may not be real.", "atoms_in_the_cell": {"O": 68, "Ta": 16, "Zr": 14}, "density_g_per_cm3": 7.056, "youngs_modulus_gpa": 130.007, "mean_coordination": 6.133, "mean_bond_length_angstrom": 2.059, "formation_energy_ev_per_atom": -3.312, "static_dielectric_constant": 21.701, "refractive_index": 2.19, "tauc_gap_ev": 4.754, "bulk_modulus_gpa": 111.192, "shear_modulus_gpa": 49.806, "electronic_dielectric_constant": 4.609, "hse06_gap_between_levels_at_gamma_ev": 4.748, "failures": [], "structure_from_the_learned_potential": {"cubic_cell_side_angstrom": 10.769, "positions_angstrom": {"O": [[6.517, 9.895, 7.843], [8.709, 3.744, 6.263], [6.155, 1.729, 7.089], [2.843, 7.888, 7.655], [0.989, 3.305, 6.413], [8.943, 6.729, 7.598], [0.015, 9.581, 6.597], [9.042, 9.892, 9.07], [6.84, 4.212, 9.584], [9.471, 8.46, 4.354], [3.852, 3.3, 6.341], [10.65, 6.086, 5.342], [2.728, 2.198, 4.156], [2.581, 0.151, 2.382], [4.726, 7.028, 5.891], [6.035, 4.668, 7.308], [8.721, 5.442, 0.4], [2.742, 5.386, 5.466], [3.243, 1.608, 7.92], [0.342, 1.742, 2.201], [9.979, 0.75, 10.68], [7.003, 9.047, 10.292], [0.982, 4.731, 3.403], [8.809, 7.447, 9.893], [9.178, 3.868, 8.996], [5.937, 6.437, 0.241], [1.682, 10.186, 8.361], [9.157, 7.026, 2.177], [10.451, 1.625, 4.703], [7.875, 1.666, 1.585], [0.627, 7.845, 9.093], [6.045, 7.447, 2.641], [7.707, 6.205, 4.799], [6.202, 10.503, 1.748], [6.214, 7.291, 8.367], [7.742, 10.764, 4.268], [0.785, 7.166, 2.675], [3.883, 8.754, 0.969], [7.599, 1.774, 9.692], [1.758, 8.053, 5.191], [7.288, 2.713, 4.087], [5.516, 4.784, 4.439], [3.513, 7.001, 3.418], [1.257, 2.778, 9.42], [4.172, 0.941, 0.152], [0.466, 8.989, 0.817], [6.91, 4.301, 1.86], [4.373, 3.708, 10.144], [3.79, 10.105, 6.528], [5.056, 1.974, 2.359], [8.335, 8.82, 6.52], [9.223, 4.444, 3.387], [10.146, 3.489, 0.725], [4.217, 9.63, 9.114], [8.694, 9.369, 1.48], [3.57, 5.331, 8.011], [1.898, 0.204, 5.371], [4.014, 4.794, 1.871], [1.686, 0.365, 10.565], [5.466, 0.897, 4.783], [8.528, 0.804, 6.586], [3.429, 6.47, 10.299], [0.606, 5.861, 0.031], [4.394, 9.578, 3.509], [2.272, 2.79, 1.098], [5.975, 9.088, 5.53], [0.996, 5.32, 8.263], [0.168, 10.146, 3.481]], "Ta": [[4.238, 10.384, 1.67], [3.188, 0.344, 9.307], [6.723, 1.162, 3.059], [0.594, 2.069, 0.293], [5.093, 8.03, 4.171], [7.901, 8.42, 8.434], [9.056, 7.117, 5.653], [1.371, 1.046, 3.548], [1.689, 6.315, 4.266], [4.603, 5.022, 6.035], [7.316, 4.504, 3.631], [2.092, 6.689, 8.962], [1.877, 9.387, 6.493], [4.049, 3.111, 1.105], [10.281, 8.688, 2.389], [6.802, 0.184, 6.209]], "Zr": [[4.911, 8.592, 7.407], [0.216, 9.785, 9.785], [7.66, 7.473, 0.807], [2.219, 3.577, 7.839], [10.295, 3.635, 5.119], [10.483, 5.428, 1.797], [9.884, 5.706, 9.362], [7.932, 0.066, 0.008], [9.662, 10.48, 5.221], [8.116, 3.421, 0.233], [4.296, 6.74, 1.412], [5.306, 5.394, 9.272], [7.54, 3.138, 7.852], [3.725, 1.363, 5.72]]}}, "structure_relaxed_by_dft": {"cubic_cell_side_angstrom": 10.737, "positions_angstrom": {"O": [[6.495, 9.857, 7.853], [8.647, 3.757, 6.22], [6.082, 1.7, 7.056], [2.82, 7.874, 7.672], [0.95, 3.287, 6.379], [8.898, 6.711, 7.571], [0.006, 9.529, 6.59], [8.992, 9.867, 9.048], [6.842, 4.212, 9.547], [9.442, 8.448, 4.329], [3.825, 3.293, 6.307], [10.606, 6.075, 5.3], [2.753, 2.199, 4.136], [2.575, 0.133, 2.398], [4.706, 7.004, 5.897], [5.998, 4.632, 7.286], [8.717, 5.427, 0.394], [2.707, 5.375, 5.483], [3.234, 1.609, 7.874], [0.332, 1.705, 2.186], [9.936, 0.771, 10.618], [6.964, 8.996, 10.276], [0.982, 4.705, 3.382], [8.791, 7.431, 9.875], [9.158, 3.835, 8.961], [5.926, 6.408, 0.239], [1.676, 10.194, 8.339], [9.166, 7.007, 2.166], [10.415, 1.626, 4.683], [7.86, 1.665, 1.572], [0.587, 7.837, 9.014], [6.077, 7.404, 2.621], [7.65, 6.228, 4.761], [6.201, 10.467, 1.721], [6.187, 7.253, 8.349], [7.736, 10.714, 4.264], [0.829, 7.145, 2.644], [3.84, 8.716, 0.97], [7.545, 1.764, 9.653], [1.757, 8.03, 5.178], [7.281, 2.709, 4.053], [5.489, 4.784, 4.415], [3.533, 6.979, 3.429], [1.298, 2.755, 9.387], [4.166, 0.965, 0.173], [0.492, 8.961, 0.797], [6.866, 4.284, 1.826], [4.374, 3.678, 10.117], [3.794, 10.065, 6.505], [5.045, 1.951, 2.379], [8.304, 8.816, 6.501], [9.186, 4.469, 3.348], [10.139, 3.501, 0.726], [4.195, 9.623, 9.117], [8.685, 9.356, 1.477], [3.54, 5.321, 7.998], [1.895, 0.217, 5.379], [3.987, 4.784, 1.888], [1.682, 0.357, 10.567], [5.477, 0.87, 4.755], [8.493, 0.827, 6.577], [3.429, 6.433, 10.285], [0.658, 5.873, 10.71], [4.435, 9.536, 3.496], [2.264, 2.801, 1.107], [5.97, 9.044, 5.54], [0.965, 5.302, 8.206], [0.19, 10.113, 3.488]], "Ta": [[4.22, 10.342, 1.675], [3.176, 0.379, 9.295], [6.712, 1.138, 3.052], [0.599, 2.055, 0.29], [5.121, 7.975, 4.168], [7.866, 8.386, 8.425], [9.015, 7.112, 5.63], [1.37, 1.059, 3.562], [1.686, 6.303, 4.253], [4.578, 5.017, 6.022], [7.281, 4.505, 3.6], [2.041, 6.642, 8.986], [1.874, 9.351, 6.503], [4.049, 3.096, 1.12], [10.272, 8.668, 2.371], [6.782, 0.154, 6.199]], "Zr": [[4.873, 8.558, 7.419], [0.207, 9.763, 9.744], [7.631, 7.447, 0.829], [2.203, 3.57, 7.786], [10.24, 3.64, 5.082], [10.483, 5.41, 1.771], [9.832, 5.69, 9.3], [7.887, 0.07, 0.012], [9.638, 10.454, 5.211], [8.104, 3.404, 0.227], [4.285, 6.717, 1.408], [5.286, 5.371, 9.253], [7.497, 3.104, 7.822], [3.74, 1.354, 5.713]]}}, "run_times": ["melt and quench on the learned potential PET-MAD-S 1.6, 6 runs (98 to 102 atoms): 4,471 to 7,698 s each on 4 vCPUs (AMD EPYC, Intel Xeon).", "r²SCAN+rVV10 relaxation in VASP, 6 runs (98 to 102 atoms): 321 to 2,901 s each on 16 vCPUs (AMD EPYC, Intel Xeon).", "r²SCAN response to a field in VASP, 4 runs (98 atoms): 997 to 3,626 s each on 16 vCPUs (AMD EPYC, Intel Xeon).", "r²SCAN+rVV10 force constants in VASP, 4 runs (98 atoms): 465 to 738 s each on 16 vCPUs (AMD EPYC, Intel Xeon).", "r²SCAN+rVV10 elastic constants in VASP, 6 runs (98 to 102 atoms): 708 to 1,314 s each on 16 vCPUs (AMD EPYC, Intel Xeon).", "HSE06 levels in VASP, 4 runs (98 atoms): 183 to 275 s each on 16 vCPUs (AMD EPYC, Intel Xeon).", "r²SCAN optical spectrum in VASP, 4 runs (98 atoms): 472 to 1,232 s each on 16 vCPUs (AMD EPYC, Intel Xeon)."]}